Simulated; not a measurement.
{"title": "Solution and diffusion of F in amorphous Ti₄₂Si₈N₅₀", "host": "amorphous Ti₄₂Si₈N₅₀", "guest": "F", "method": "Plane-wave PAW DFT in VASP 6.6.1, as means over periodic cells of 100 to 120 atoms that learned potentials quenched. The learned potential PET-MAD-S 1.6 mapped the guest's sites and hops. r²SCAN chose among them, and relaxed the lowest site and the highest saddle. PBEsol and RPBE are single points on those structures, scaled to their own volumes of the host, and may themselves prefer others. The searches, relaxations and vibrations used 400 eV, the k-point (¼, ¼, ¼), Gaussian smearing of 0.15 eV and, for most elements, cheaper PAW files. The final single points used 500 eV, a shifted 2×2×2 mesh and smearing of 0.1 eV, extrapolated to none, with the files N_GW_new, F_GW_new, Si, Ti_sv. Atoms were moved without spin. r²SCAN's final run was repeated from starting moments for the glass alone, and for another structure if that or a rough test of its own gained over 0.01 eV. The lower counts, and the other methods have no spin. r²SCAN favours moments, so a few μB in a cell needn't mean that the real glass is magnetic. The potential's own forces on the glass alone were subtracted from it, and we added weak springs against the glass's rearrangements, which it puts too low. Sites and tops were ranked by DFT's single points, less the potential's estimate of their further relaxation, and it also chose the steps of DFT's relaxations. The highest saddle was converged on DFT's forces, has a negative curvature along its mode, and was relaxed to both sides. The energies of the other sites and tops are r²SCAN's single points at structures that the potential relaxed, and so are too high, and can lie over the converged saddle. The chain's neighbours and jumps are all the potential's, and its sample of places is spread evenly over the potential's ranking.", "lab_check": "This sort of case hasn't been checked against measurements. For H in metallic glasses, the same calculation mostly gave barriers that were too high, by 30 to 80%, and too low a D.", "known_errors": "Six cells with H, O or F were repeated in r²SCAN in four ways: on a 3×3×3 mesh, at 600 eV with more exact PAW files, relaxed on the final settings, and in a second program (our DFT code). The activation energy of diffusion moved by at most 0.08 eV or 6%, and the solution energy by at most 0.03 eV or 14% for H, and 0.11 eV or 3% for O and F. The search can err by more. A harder map, from another seed, changed neither energy in three cells with H. In six with O or F it left the solution energy alone, and changed the activation energy by −7 to +3%, or once by −13% through a fall of the glass's own. In three with Cl it moved the solution energy by −0.9 to +0.2 eV (up to 70%), and the activation energy by −8 to +39%. Relaxing four more sites in DFT gave a lower total energy in 2 of 12 cells with O or F, by 8 and 24% of the activation energy, perhaps through falls of the glass's own. No other guest had these tests. They came before a further search, with the guest in each host atom's place, which a cell names if it had it. Between the cells of one glass, the activation energy of diffusion has a standard deviation of about 15%. The solution energy's is 0.06 eV for H in alloys and 0.2 eV in nitrides and carbides (of a typical 0.4 eV), 0.2 to 0.3 eV for N, O and F (about 10%), 0.3 to 0.4 eV for B, C and Cl (35 to 50%), and 0.2, 0.45 and 0.7 eV for He, S and Ar (about 20%). Br's is 0.7 eV, as large as its typical value. A smaller difference between two hosts may be chance.", "the_host": {"cells": "3 periodic cells with no surface, chosen from four or five for a low energy and no strong Bragg peak, though so small a cell can be partly ordered or demixed. Learned potentials quenched them from the melt (NEP89, under 1 GPa, at about 100 and 400 K/ps; PET-MAD-S 1.6 at about 200 K/ps), with springs to keep hot anions from pairing. The learned PET-MAD-S 1.6 annealed each briefly and kept whichever of 560 or more local disturbances, swaps of unlike atoms among them, lowered it, and r²SCAN relaxed it to about zero stress, in our DFT code, which also gave its density and modulus. Such a glass can still settle further, and a deposited film can be more porous, less pure or crystalline.", "atoms_in_a_cell": {"N": 60, "Si": 10, "Ti": 50}, "density_g_cm3": 4.37, "rough_bulk_modulus_GPa": 180.0, "N_within_2.2_Å_of_a_Si_by_cell": [3.3, 2.3, 3.1]}, "definitions": "The guest is one added, neutral atom in a cell of fixed size. No atom is taken out, so a slow reaction with the film could end lower. Its solution energy is that of the lowest site found, over the glass and one atom's share of F₂ gas, in the same method. The activation energy of permeation is that of the highest saddle on the lowest chain of hops found that repeats without end, in whichever direction is easiest, from the same zero, and can be negative. That of diffusion is the difference of the two. Both are for a dilute guest that has found the lowest site, with no pores, surfaces or other guests, and none of the three includes vibrations. A chain restores the glass once in each period, so any easier way that leaves it changed, as by trading places with its atoms, is missed. Sites at which the potential shows that the glass has had a fall of its own aren't used. Where DFT still finds that the glass's moves at the site or the saddle lower it without the guest, that energy counts from the lower glass. The guest's own damage can hide such a fall, and none is taken out of the total energies of the chain and the other places. Vibrations are the guest's own, harmonic, with the host held, and at the saddle the two highest count. All three can be real there, since the unstable mode also moves the host. A zero-point term is to be added to its energy. D can be off by several orders of magnitude, and by most when cold. It's the chain's mean squared jump times the quantum harmonic rate from the lowest site over the highest saddle, with no tunnelling, no other sites filled and no other saddles. Its mean over the cells is geometric. A partial volume comes from the rise in pressure and the host's rough bulk modulus, and so does the estimated change at a relaxed volume, which isn't included in any value. Neighbours are at most 15% farther than the nearest atom, or 28% once each distance is divided by the sum of the two covalent radii. atoms_near gives the x, y and z from the guest, in Å, of the atoms within 3.4 Å. Charges are Bader's.", "means_over_the_cells": {"solution_energy_eV": {"r²SCAN": -4.93, "PBEsol": -4.49, "RPBE": -4.18}, "activation_energy_of_permeation_eV": {"r²SCAN": -2.05, "PBEsol": -1.83, "RPBE": -1.5}, "activation_energy_of_diffusion_eV": {"r²SCAN": 2.89, "PBEsol": 2.65, "RPBE": 2.68}, "zero-point_terms_eV": {"r²SCAN": {"solution_energy": 0.02, "activation_energy_of_permeation": 0.02, "activation_energy_of_diffusion": 0.0}}, "log10_of_D_in_m²_per_s": {"25 °C": {"r²SCAN": -55.8, "PBEsol": -51.8, "RPBE": -52.3, "spread": 3.9}, "100 °C": {"r²SCAN": -46.0, "PBEsol": -42.8, "RPBE": -43.2, "spread": 3.2}, "400 °C": {"r²SCAN": -28.6, "PBEsol": -26.8, "RPBE": -27.0, "spread": 1.7}}, "log10_of_the_ideal_gas's_pressure_in_bar_that_half_fills_the_lowest_site": {"25 °C": {"r²SCAN": -157.8, "PBEsol": -142.7, "RPBE": -132.3, "spread": 25.5}, "100 °C": {"r²SCAN": -124.4, "PBEsol": -112.4, "RPBE": -104.0, "spread": 20.4}, "400 °C": {"r²SCAN": -65.3, "PBEsol": -58.6, "RPBE": -54.0, "spread": 11.3}}}, "methods_agree_on_the_sign_of": {"solution_energy": true, "activation_energy_of_permeation": true}, "methods'_spread_as_a_%_of_the_activation_energy_of_diffusion": 8, "by_cell": {"cell 1": {"search": "On the potential, 220 starts, 100 shakes of the lower sites and 148 rough paths gave sites at 63 places over 1 Å apart, and 22 saddles. No saddles were found to join 1 of the paths that were refined, which count by their highest points. Of its 89 minima, 1 wasn't used, as the glass there had made a move that, on the potential, also lowers it without the guest. In its further search for the lowest site, 1619 starts had the guest in a host atom's place, and that atom in a hole beside it.", "solution_energy_eV": {"r²SCAN": -4.86, "PBEsol": -4.38, "RPBE": -4.11}, "activation_energy_of_permeation_eV": {"r²SCAN": -2.19, "PBEsol": -1.88, "RPBE": -1.47}, "activation_energy_of_diffusion_eV": {"r²SCAN": 2.66, "PBEsol": 2.51, "RPBE": 2.65}, "r²SCAN": {"lowest_site": {"neighbours_Å": "Si 1.69, Ti 2.29", "charge_e": -0.9, "cell's_moment_μB": {"with_the_guest": 0.46, "glass_alone": 0.0}, "wavenumbers_per_cm": "198, 290, 519", "partial_volume_Å³": 4.1, "estimated_change_at_a_relaxed_volume_eV": -0.01, "host's_largest_move_Å": "Ti 2.52", "without_the_guest": "the glass relaxes to another state, at +0.17 eV on the searches' settings", "atoms_near": "Si 0.04 -0.88 1.44; Ti -1.52 -0.44 -1.66; N -0.08 -2.44 0.75; N 1.31 -0.20 2.35; N -1.97 1.46 -1.25; Ti 1.83 0.61 -2.03; N -0.61 2.17 1.72; N -1.40 -0.74 2.46; N -2.82 -1.22 0.01; N -0.63 -2.31 -1.96; N 2.99 0.84 -0.35; N 0.05 0.25 -3.12; N 1.24 2.46 -1.62; Ti 1.06 -2.90 -0.92; Ti -2.04 2.49 0.42; Ti 2.97 -0.50 1.31; Si -2.90 -0.47 1.55"}, "highest_saddle": {"neighbours_Å": "Ti 2.01, Ti 2.03, Ti 2.07, N 2.30, Ti 2.49", "charge_e": -0.81, "cell's_moment_μB": {"with_the_guest": 0.0, "glass_alone": 0.0}, "wavenumbers_per_cm": "28i, 411, 544", "partial_volume_Å³": 4.3, "estimated_change_at_a_relaxed_volume_eV": -0.01, "host's_largest_move_Å": "N 0.84", "without_the_guest": "the glass relaxes back", "atoms_near": "Ti -0.08 -1.96 -0.43; Ti 1.06 0.87 -1.50; Ti -0.08 -0.15 2.06; N -1.43 -1.48 1.04; N 1.15 2.01 0.20; Ti -2.29 -0.57 -0.79; N 1.27 -1.22 -2.13; N -2.11 1.55 -1.03; Ti 2.57 0.75 1.28; N 2.04 -2.19 0.23; Si -1.30 1.03 -2.54; N 2.95 0.42 -0.77; Si 2.72 -1.29 -1.12; N -1.62 -2.34 -1.54; N 1.65 -0.70 2.70; N -0.11 1.59 2.98"}, "total_energies_over_the_lowest_site's_on_the_searches'_settings_eV": {"an_even_sample_of_the_places": [["3 Ti", 1.21], ["3 Ti", 0.97], ["1 Si, 3 Ti", 1.59], ["4 Ti", 2.04], ["1 N, 2 Ti", 2.19], ["1 N, 3 Ti", 2.34], ["3 Ti", 2.84], ["3 Ti", 2.91], ["4 Ti", 3.43], ["1 N, 4 Ti", 3.93]], "one_period_of_the_chain": [{"from": "2 N, 4 Ti", "site_eV": 2.5, "jump_Å": 1.5, "through": "3 Ti", "converged_saddle_eV": 2.64}, {"from": "4 Ti", "site_eV": 2.54, "jump_Å": 0.4, "through": "4 Ti", "top_eV": 2.69}, {"from": "1 N, 4 Ti", "site_eV": 1.04, "jump_Å": 2.7, "through": "3 Ti", "top_eV": 1.77}, {"from": "1 Ti", "site_eV": 0.9, "jump_Å": 0.7, "through": "3 Ti", "top_eV": 1.39}, {"from": "3 Ti", "site_eV": 1.12, "jump_Å": 2.1, "through": "1 N, 4 Ti", "top_eV": 1.41}, {"from": "2 N, 4 Ti", "site_eV": 1.04, "jump_Å": 0.8, "through": "1 N, 4 Ti", "top_eV": 1.03}, {"from": "2 Ti", "site_eV": 1.01, "jump_Å": 2.5, "through": "1 N, 2 Ti", "top_eV": 2.22}, {"from": "3 Ti", "site_eV": 1.21, "jump_Å": 2.6, "through": "2 N, 5 Ti", "top_eV": 2.62}, {"from": "3 Ti", "site_eV": 2.39, "jump_Å": 1.3, "through": "3 Ti", "top_eV": 2.67}, {"from": "5 Ti", "site_eV": 2.25, "jump_Å": 1.8, "through": "3 Ti", "top_eV": 2.63}, {"from": "4 Ti", "site_eV": 2.14, "jump_Å": 0.3, "through": "4 Ti", "top_eV": 2.21}, {"from": "4 Ti", "site_eV": 2.23, "jump_Å": 0.1, "through": "4 Ti", "top_eV": 2.61}, {"from": "4 Ti", "site_eV": 2.56, "jump_Å": 2.3, "through": "4 Ti", "top_eV": 2.7}, {"from": "4 Ti", "site_eV": 2.04, "jump_Å": 1.7, "through": "4 Ti", "top_eV": 2.15}, {"from": "3 Ti", "site_eV": 1.9, "jump_Å": 1.0, "through": "4 Ti", "top_eV": 2.43}]}}}, "cell 2": {"search": "On the potential, 220 starts, 100 shakes of the lower sites and 482 rough paths gave sites at 63 places over 1 Å apart, and 42 saddles. No saddles were found to join 14 of the paths that were refined, which count by their highest points. In its further search for the lowest site, 1561 starts had the guest in a host atom's place, and that atom in a hole beside it.", "solution_energy_eV": {"r²SCAN": -5.08, "PBEsol": -4.64, "RPBE": -4.38}, "activation_energy_of_permeation_eV": {"r²SCAN": -2.15, "PBEsol": -2.24, "RPBE": -1.76}, "activation_energy_of_diffusion_eV": {"r²SCAN": 2.93, "PBEsol": 2.39, "RPBE": 2.62}, "r²SCAN": {"lowest_site": {"neighbours_Å": "Ti 2.03, Ti 2.10, Ti 2.36", "charge_e": -0.81, "cell's_moment_μB": {"with_the_guest": 0.0, "glass_alone": 0.0}, "wavenumbers_per_cm": "211, 307, 366", "partial_volume_Å³": 7.5, "estimated_change_at_a_relaxed_volume_eV": -0.03, "host's_largest_move_Å": "N 2.88", "without_the_guest": "the glass relaxes to another state, at +0.20 eV on the searches' settings", "atoms_near": "Ti -0.60 1.43 1.30; Ti -0.18 -1.43 1.53; Ti 0.10 1.39 -1.90; N -0.37 2.68 -0.53; N 0.61 -0.58 -2.67; N -1.79 0.45 -2.15; Si 2.38 -0.46 1.60; N -2.56 1.17 0.76; N -2.06 -1.86 0.95; N -0.81 0.03 2.86; N 0.46 -2.99 0.14; Ti 0.83 -2.42 -1.67; Si -1.06 -0.92 -2.78; N 0.76 2.53 2.14"}, "highest_saddle": {"neighbours_Å": "Si 1.71, Ti 2.23, Ti 2.40, Ti 2.42", "charge_e": -0.92, "cell's_moment_μB": {"with_the_guest": 0.0, "glass_alone": 0.0}, "wavenumbers_per_cm": "168, 259, 537", "partial_volume_Å³": 1.6, "estimated_change_at_a_relaxed_volume_eV": 0.0, "host's_largest_move_Å": "N 1.16", "without_the_guest": "the glass relaxes back", "atoms_near": "Si 0.11 0.74 1.54; Ti -0.03 -2.10 -0.76; Ti 1.56 0.09 -1.82; Ti -2.29 -0.08 0.77; N -0.27 -0.77 -2.31; N 1.91 -1.56 -0.59; N 0.55 1.91 -1.83; N 1.00 2.24 1.17; N -2.11 -1.83 -0.41; N -2.45 1.54 -0.55; Ti -1.03 1.08 -2.54; Si 1.34 -0.60 2.86; Ti 1.76 2.77 -0.60; N 0.07 -3.27 0.90"}, "total_energies_over_the_lowest_site's_on_the_searches'_settings_eV": {"an_even_sample_of_the_places": [["1 Si, 1 Ti", 0.79], ["1 Si, 1 Ti", 0.83], ["4 Ti", 1.33], ["4 Ti", 1.6], ["2 N, 1 Si, 3 Ti", 2.08], ["1 Si, 1 Ti", 2.51], ["5 Ti", 2.9], ["3 Ti", 3.07], ["1 N, 4 Ti", 3.53], ["2 N, 4 Ti", 4.42]], "one_period_of_the_chain": [{"from": "1 Si, 3 Ti", "site_eV": 2.8, "jump_Å": 0.2, "through": "1 Si, 3 Ti", "converged_saddle_eV": 2.88}, {"from": "1 Si, 3 Ti", "site_eV": 1.59, "jump_Å": 4.2, "through": "1 Si, 3 Ti", "top_eV": 2.39}, {"from": "3 Ti", "site_eV": 1.24, "jump_Å": 0.2, "through": "2 Ti", "top_eV": 1.66}, {"from": "2 Ti", "site_eV": 1.25, "jump_Å": 0.2, "through": "2 Ti", "top_eV": 1.38}, {"from": "3 Ti", "site_eV": 1.31, "jump_Å": 0.1, "saddle": "none on the potential"}, {"from": "3 Ti", "site_eV": 1.31, "jump_Å": 2.6, "through": "1 Si, 2 Ti", "top_eV": 1.61}, {"from": "1 Si, 1 Ti", "site_eV": 0.64, "jump_Å": 2.0, "through": "2 Si, 2 Ti", "rough_path's_top_eV": 2.11}, {"from": "1 Si, 3 Ti", "site_eV": 1.37, "jump_Å": 0.0, "through": "1 Si, 3 Ti", "top_eV": 1.37}, {"from": "1 Si, 3 Ti", "site_eV": 1.34, "jump_Å": 0.2, "through": "1 Si, 2 Ti", "rough_path's_top_eV": 2.11}, {"from": "1 Si, 1 Ti", "site_eV": 0.79, "jump_Å": 0.1, "through": "1 Si, 1 Ti", "top_eV": 2.01}, {"from": "1 Si, 1 Ti", "site_eV": 1.78, "jump_Å": 2.8, "through": "1 Si, 1 Ti", "top_eV": 2.74}, {"from": "4 Ti", "site_eV": 1.07, "jump_Å": 0.0, "saddle": "none on the potential"}, {"from": "4 Ti", "site_eV": 1.26, "jump_Å": 0.1, "through": "4 Ti", "top_eV": 1.74}, {"from": "1 N, 4 Ti", "site_eV": 1.08, "jump_Å": 2.4, "through": "1 Si, 2 Ti", "top_eV": 2.97}, {"from": "1 Si, 1 Ti", "site_eV": 2.56, "jump_Å": 0.9, "through": "1 Si, 2 Ti", "converged_saddle_eV": 2.6}]}}}, "cell 3": {"search": "On the potential, 220 starts, 100 shakes of the lower sites and 319 rough paths gave sites at 63 places over 1 Å apart, and 24 saddles. No saddles were found to join 7 of the paths that were refined, which count by their highest points. In its further search for the lowest site, 1587 starts had the guest in a host atom's place, and that atom in a hole beside it.", "solution_energy_eV": {"r²SCAN": -4.86, "PBEsol": -4.44, "RPBE": -4.05}, "activation_energy_of_permeation_eV": {"r²SCAN": -1.8, "PBEsol": -1.38, "RPBE": -1.27}, "activation_energy_of_diffusion_eV": {"r²SCAN": 3.07, "PBEsol": 3.06, "RPBE": 2.78}, "r²SCAN": {"lowest_site": {"neighbours_Å": "Ti 2.08, Ti 2.30, Ti 2.31, Ti 2.52", "charge_e": -0.83, "cell's_moment_μB": {"with_the_guest": 0.0, "glass_alone": 0.0}, "wavenumbers_per_cm": "155, 288, 344", "partial_volume_Å³": -0.3, "estimated_change_at_a_relaxed_volume_eV": 0.0, "host's_largest_move_Å": "N 0.11", "without_the_guest": "the glass relaxes back", "atoms_near": "Ti -0.02 -1.67 1.25; Ti -2.22 0.46 0.43; Ti 1.99 -0.74 -0.92; Ti -0.81 -1.38 -1.94; N -2.23 -0.14 -1.40; N 2.61 0.49 0.61; N 0.63 -0.47 2.72; N -2.07 -1.36 1.37; N 0.73 -0.27 -2.73; N 1.87 -2.20 0.68; N 0.50 3.09 0.39; N -1.70 1.77 2.05; Si 1.55 1.32 -2.49; Ti 2.33 2.26 0.12; Si -2.03 -2.70 0.02"}, "highest_saddle": {"neighbours_Å": "Ti 1.97, Ti 2.01, N 2.15, N 2.25", "charge_e": -0.77, "cell's_moment_μB": {"with_the_guest": 1.53, "glass_alone": 0.0}, "wavenumbers_per_cm": "190i, 444, 537", "partial_volume_Å³": 11.3, "estimated_change_at_a_relaxed_volume_eV": -0.07, "host's_largest_move_Å": "N 0.56", "without_the_guest": "the glass relaxes back", "atoms_near": "Ti -0.25 -0.50 -1.89; Ti -1.02 -1.28 1.16; N 0.89 1.96 0.02; N -0.29 -2.14 -0.63; N -1.15 0.56 1.95; Ti -1.03 2.25 0.72; Ti 2.56 1.00 -0.48; N 1.97 -0.50 -1.93; Ti 1.89 -2.17 -0.60; N -2.90 -1.15 0.73; N -2.37 -0.80 -2.12"}, "total_energies_over_the_lowest_site's_on_the_searches'_settings_eV": {"an_even_sample_of_the_places": [["3 Ti", 0.81], ["4 Ti", 1.01], ["2 Ti", 1.4], ["1 Si, 2 Ti", 1.67], ["2 N, 4 Ti", 1.92], ["1 Si, 3 Ti", 2.41], ["1 Si, 2 Ti", 2.67], ["1 Si, 4 Ti", 3.16], ["3 Ti", 3.63], ["3 Ti", 4.08]], "one_period_of_the_chain": [{"from": "2 Ti", "site_eV": 1.48, "jump_Å": 4.0, "through": "1 N, 2 Ti", "converged_saddle_eV": 3.08}, {"from": "2 Ti", "site_eV": 0.6, "jump_Å": 0.8, "through": "2 Ti", "top_eV": 0.67}, {"from": "2 Ti", "site_eV": 0.63, "jump_Å": 0.1, "through": "2 Ti", "top_eV": 1.57}, {"from": "2 Ti", "site_eV": 1.38, "jump_Å": 1.0, "through": "2 Ti", "top_eV": 1.43}, {"from": "2 Ti", "site_eV": 1.37, "jump_Å": 3.0, "through": "3 Ti", "top_eV": 2.45}, {"from": "4 Ti", "site_eV": 1.72, "jump_Å": 0.7, "through": "4 Ti", "top_eV": 1.79}, {"from": "4 Ti", "site_eV": 0.85, "jump_Å": 1.7, "through": "2 Ti", "top_eV": 1.66}, {"from": "2 Ti", "site_eV": 1.49, "jump_Å": 1.3, "through": "1 Ti", "top_eV": 1.59}, {"from": "1 N, 4 Ti", "site_eV": 1.2, "jump_Å": 3.1, "through": "3 N, 1 Si, 5 Ti", "top_eV": 2.47}]}}}}, "doubts": ["Some of these results are doubtful; see the notes after them."], "notes_on_the_results": {"doubts": ["In cell 1, at the lowest site one of the host's Ti atoms has moved 2.5 Å, to another place. The search can miss lower sites of that sort, and the way to this one wasn't calculated.", "In cell 2, at the lowest site one of the host's N atoms has moved 2.9 Å, to another place. The search can miss lower sites of that sort, and the way to this one wasn't calculated.", "In cell 2, the motion across the highest saddle is chiefly that of the host's atoms, so the guest's own vibrations give a poor prefactor."]}, "run_times": ["r²SCAN relaxation of the glass alone, in VASP, 3 runs (120 atoms): 593 to 1,200 s each on 16 vCPUs (AMD EPYC, Intel Xeon).", "a map of the guest's sites and hops on the learned potential PET-MAD-S 1.6, 3 runs (121 atoms): 2,399 to 7,650 s each on 32 vCPUs (AMD EPYC, Intel Xeon).", "r²SCAN single points, relaxations and vibrations at the guest's sites, in VASP, 6 runs (121 atoms): 1,002 to 7,430 s each on 32 vCPUs (AMD EPYC, Intel Xeon).", "final r²SCAN single point without spin, in VASP, 10 runs (120 to 121 atoms): 860 to 2,581 s each on 32 vCPUs (AMD EPYC, Intel Xeon).", "final r²SCAN single point with spin, in VASP, 6 runs (120 to 121 atoms): 2,055 to 3,635 s each on 32 vCPUs (AMD EPYC, Intel Xeon).", "r²SCAN single points with and without spin, in VASP, 7 runs (121 atoms): 618 to 1,517 s each on 16 vCPUs (AMD EPYC, Intel Xeon).", "final PBEsol single point without spin, in VASP, 10 runs (120 to 121 atoms): 365 to 687 s each on 32 vCPUs (AMD EPYC, Intel Xeon).", "final RPBE single point without spin, in VASP, 10 runs (120 to 121 atoms): 484 to 697 s each on 32 vCPUs (AMD EPYC, Intel Xeon).", "r²SCAN relaxation of the glass with its guest taken out, in VASP, 12 runs (120 atoms): 634 to 2,112 s each on 16 vCPUs (AMD EPYC, Intel Xeon).", "r²SCAN single points, saddles and vibrations along the guest's chains of hops, in VASP, 3 runs (121 atoms): 13,339 to 17,690 s each on 32 vCPUs (AMD EPYC).", "the guest in the host's atoms' places, on the learned potential PET-MAD-S 1.6, 3 runs (121 atoms): 2,436 to 3,889 s each on 32 vCPUs (AMD EPYC, Intel Xeon).", "r²SCAN single points of the guest's gas or crystal, in VASP (2 atoms): 250 s on 16 vCPUs (Intel Xeon).", "PBEsol single points of the guest's gas or crystal, in VASP (2 atoms): 228 s on 16 vCPUs (AMD EPYC).", "RPBE single points of the guest's gas or crystal, in VASP (2 atoms): 241 s on 16 vCPUs (AMD EPYC)."]}